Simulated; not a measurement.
{"formula": "Li2In2SiS6", "space_group": "Cc", "property": "an insulator's gap by GW with its levels iterated, and r²SCAN's screening held", "method": {"name": "evGW₀, starting from the crystal as relaxed in r²SCAN", "program": "VASP 6.6.1; our DFT code", "as_run": ["evGW₀, by VASP on top of our DFT code's G₀W₀, on the structure that r²SCAN relaxed in our DFT code, without spin–orbit coupling or phonons. The levels in G are iterated, while the orbitals and the screening stay r²SCAN's."], "by_quantity": ["band gap, least direct gap: evGW₀"], "in_general": "The quasiparticle levels are put back into the Green's function until they reproduce themselves, while the orbitals and the screening stay r²SCAN's. That suits s and p semiconductors, and fails where r²SCAN's bands are poor. Spin–orbit coupling and phonons are left out. On nine simple solids it missed measured gaps, with phonons' effect removed, by 0.1 eV on average and 0.4 at worst. Our DFT code calculates the first step and VASP the further cycles. Our own scripts extrapolate the first step in plane waves and k-points, add the cycles' change, and interpolate onto denser bands.", "caveats": ["Those differ slightly, which adds to the error of any difference between the runs, and can by itself fail a check."]}, "notes": ["evGW₀, by VASP on top of our DFT code's G₀W₀, on the structure that r²SCAN relaxed in our DFT code, without spin–orbit coupling or phonons. The levels in G are iterated, while the orbitals and the screening stay r²SCAN's."], "values": {"band_gap_by_evGW₀_in_eV": 4.09, "least_direct_gap_by_evGW₀_in_eV": 4.09}, "structure": {"cell": {"a": 12.17, "b": 7.077, "c": 12.15, "beta": 110.04}, "sites": [["Li", "4a", 0, 0.101, 0], ["Li", "4a", 0.2082, 0.2937, 0.6599], ["In", "4a", 0.0218, 0.4022, 0.3093], ["In", "4a", 0.344, 0.0694, 0.0046], ["Si", "4a", 0.2741, 0.2322, 0.2483], ["S", "4a", 0.0159, 0.2545, 0.4916], ["S", "4a", 0.2007, 0.2563, 0.0638], ["S", "4a", 0.2065, 0.0142, 0.7998], ["S", "4a", 0.2259, 0.4768, 0.3226], ["S", "4a", 0.3953, 0.2293, 0.6189], ["S", "4a", 0.4587, 0.2428, 0.3046]], "relaxed_in": "r²SCAN", "starting_structure": "a measured one from the Crystallography Open Database"}, "notes_on_the_results": {"notes": ["Band gap by evGW₀: 4.09 eV, direct, at Γ.", "Between the two edge states r²SCAN gives a gap of 2.65 eV, one step of GW from it gives 3.89 and evGW₀ gives 4.09.", "One step keeps only the share Z of the correction, 0.77 at the top and 0.81 at the bottom, and iterating the levels restores part of the rest.", "Convergence: the first step is our DFT code's, extrapolated in its k-mesh and basis, with a remainder that is fitted to higher cutoffs in small cells. What the cycles add to it is VASP's, on 3 k-points with the screening cut off at 100 eV. The numerical error is about ±0.09 eV, its largest part from the first step's extrapolations.", "Spin–orbit coupling changes r²SCAN's gap by under 0.02 eV, which isn't included."], "on_the_method": {"caveats": ["The numerical error is about ±0.09 eV, its largest part from the first step's extrapolations."], "uncertainty_of_the_calculation": {"band gap": "0.09 eV"}}}, "run_times": {"this_calculation": ["Our DFT code, G₀W₀@r²SCAN quasiparticle energies with their ground state, 2 runs (22 atoms, 1,188 bands, 100 eV screening cutoff): 69 s (4 k-points) and 80 s (3 k-points) on 4 vCPUs (Intel Xeon).", "Our DFT code, G₀W₀@r²SCAN quasiparticle energies with their ground state (22 atoms, 15 k-points, 1,188 bands, 100 eV screening cutoff): 81 s on 16 vCPUs (AMD EPYC).", "Our DFT code, G₀W₀@r²SCAN quasiparticle energies with their ground state, 2 runs (22 atoms, 3 k-points): 5.9 min (1,289 bands, 105 eV screening cutoff) and 17 min (2,454 bands, 165 eV screening cutoff) on 16 vCPUs.", "Our DFT code, G₀W₀@r²SCAN quasiparticle energies with their ground state (22 atoms, 3 k-points, 4,768 bands, 260 eV screening cutoff): 22 min on 60 vCPUs (AMD EPYC).", "Our DFT code, r²SCAN single point with band energies (22 atoms, 24 k-points, bands at 6 k-points): 17 s on 4 vCPUs (AMD EPYC).", "Our DFT code, r²SCAN+SOC single point with band energies (22 atoms, 24 k-points, with a search for the band edges over many further k-points): 62 s on 16 vCPUs (AMD EPYC)."]}}